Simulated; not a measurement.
{"material": "amorphous SiO₂/largely crystalline HfO₂ with an oxide layer of 75% Mo and 25% V", "family": "dipole layers between amorphous silica and largely crystalline hafnia", "design": {"dopant": "V", "codopant": "Mo", "share": 75}, "added_cations_1e14_per_cm2": {"Mo": 5.44, "V": 1.81}, "method": "Learned potentials made this structure. NEP89 quenched the two films, and PET-MAD relaxed them, and then, with every mass set to 25 u, melted the middle of the stack at 5000 K, held it at 3200 K for 4.5 ps, cooled it to 1400 K in 9 ps and then to 100 K, and relaxed it. r²SCAN at 500 eV (PAW, Γ point, dipole correction) then relaxed it for up to 12 steps, towards 0.12 eV/Å. Atoms tagged 0 stayed where the potentials put them, and those tagged 2 moved as one body. The undoped stacks' and crystalline oxides' values were calculated beforehand in the DFT code, with the same PAW files. A threshold shift is the vacuum step of a blank, which is the same stack with a layer of HfO₂, less this stack's.", "check_against_measurements": "This method missed its check: for six elements, differences between mean shifts were 0.32 V off, where 0.25 was allowed and predicting no change gives 0.44. That supports a large change's direction, and not its size. The other quantities are unchecked. No measured shift was compared for Mo. No measured shift was compared for V.", "limits": "There is no silicon channel, gate metal or fixed charge, and the layer was put at the interface by hand. The potentials have no explicit long-range electrostatics. PET-MAD's energies favour large dipoles more than r²SCAN's do, so it probably exaggerates differences between layers. The slab's free faces can set its gap. The melt's height is fixed by an assumed volume for each oxide, which the added thickness mostly repeats.", "note": "This is one small glass. Its step scatters from glass to glass by 0.6 to 1.2 V, depending on the layer, so only the mean of many is a prediction. A state's shares are as the DFT code divides it among the atoms, and another division would give other shares.", "zero_of_the_shifts": "The blank only adds HfO₂ to HfO₂, which should shift nothing, yet its vacuum step lies 0.26 ± 0.05 V from that of the stack with no layer, for an unknown cause. So the zero of these shifts is unsure by about that much, and those from the blank were mostly more negative than the measured ones. This layer's mean shift is negative from the blank and positive from the stack with no layer, so the calculation doesn't show which way it moves a threshold.", "threshold_shift_of_all_cells_V": {"mean": -0.216, "standard_error": 0.086, "cells": 121, "mean_from_the_stack_with_no_layer": 0.033}, "r2SCAN": {"vacuum_step_hafnia_less_silica_eV": -0.594, "slab_gap_eV": 1.975, "highest_filled_state_shares": {"O": 0.96, "Si": 0.0, "Hf": 0.04, "Mo": 0.0, "V": 0.0}, "lowest_empty_state_shares": {"O": 0.37, "Si": 0.02, "Hf": 0.01, "Mo": 0.6, "V": 0.0}, "threshold_shift_V": -1.083, "largest_force_left_eV_per_angstrom": 1.393, "dopants": {"Mo": {"effective_coordination_number": 4.15, "oxygen_bond_angstrom": 1.801, "share_of_its_oxygens_on_Si": 0.32, "share_of_its_oxygens_on_Hf": 0.4}, "V": {"effective_coordination_number": 3.71, "oxygen_bond_angstrom": 1.709, "share_of_its_oxygens_on_Si": 0.38, "share_of_its_oxygens_on_Hf": 0.5}}, "Si_O_Si_bridges": 42, "oxygens_on_one_Si": 12, "O_O_bonds": 0}, "structure_from_the_learned_potentials": {"cell_angstrom": [10.5, 10.5, 31.0], "elements": "O O O O Si O O Si Si Si O O Si O O O O Si Si O O O O O Si Si O Si O O O O O Si Si Si O Si Si Si Si O O O O O O Si O O O O O O O O O O Si Si Si O O Si O O Si O O O Si O O O Hf O O Hf O O O Hf O O Hf O Hf Hf O O O O Hf Hf Hf O O O Hf Hf O O O O O O O Hf Hf Hf Hf O O Hf Hf O O O O Hf O O Hf Hf O Hf O Hf O O O Hf O O O O O O Hf O O O O O O O O Mo O O O Mo O O O O O V O O Mo O Mo O V O O Mo O O O O O O Mo", "tags": "0100101111100111011011101001101010000000011100100110101000010000011011102121121212222122211211122112222222111111122211111211211212121212222212111111111111111111111111111111111", "positions_angstrom": [[6.782, 2.084, 7.643], [8.29, 8.776, 10.77], [2.41, 1.189, 8.441], [6.141, 0.869, 5.404], [3.143, 6.456, 11.23], [6.708, 7.78, 6.672], [7.278, 6.316, 10.672], [1.7, 1.771, 12.345], [0.403, 5.663, 9.846], [6.991, 7.937, 14.63], [3.093, 2.623, 12.449], [4.824, 8.987, 5.524], [7.979, 6.825, 7.09], [5.545, 4.15, 12.136], [4.388, 6.185, 10.148], [1.712, 6.477, 10.476], [10.348, 5.186, 8.325], [2.457, 0.433, 9.865], [8.408, 7.336, 10.04], [9.706, 1.882, 8.046], [1.448, 1.223, 10.84], [7.866, 0.273, 12.514], [9.792, 6.651, 10.47], [5.014, 4.557, 7.84], [5.282, 0.42, 11.3], [10.426, 5.354, 6.71], [1.465, 5.712, 6.258], [10.15, 3.946, 12.075], [2.11, 9.386, 9.494], [2.702, 5.34, 8.536], [0.343, 4.25, 10.656], [10.083, 3.88, 6.153], [0.369, 2.651, 12.709], [9.359, 0.531, 8.88], [7.016, 2.098, 6.03], [4.957, 0.007, 6.132], [5.346, 5.989, 5.582], [6.513, 0.741, 8.5], [1.21, 9.049, 8.164], [5.143, 7.518, 6.192], [9.977, 2.309, 6.499], [5.476, 9.425, 11.912], [10.21, 9.672, 12.349], [10.487, 5.218, 13.094], [9.336, 6.486, 6.214], [7.905, 10.429, 8.519], [3.815, 0.462, 10.688], [2.366, 6.455, 7.409], [0.948, 1.643, 6.164], [5.55, 1.388, 12.597], [6.2, 0.918, 10.074], [7.331, 5.355, 7.279], [1.809, 9.749, 15.646], [8.602, 1.874, 5.69], [3.938, 3.625, 10.148], [1.222, 7.476, 7.954], [6.362, 3.542, 5.63], [3.753, 7.246, 7.055], [2.174, 0.802, 6.844], [4.629, 8.514, 12.977], [5.979, 4.816, 6.56], [10.334, 9.829, 8.439], [5.356, 10.391, 7.729], [4.13, 4.898, 9.157], [1.809, 9.721, 6.816], [3.488, 7.754, 12.114], [3.959, 3.822, 11.788], [3.577, 0.885, 6.024], [9.344, 0.743, 10.466], [3.152, 5.162, 12.214], [8.896, 10.085, 11.508], [8.545, 7.534, 8.41], [7.596, 5.514, 23.77], [9.086, 4.324, 21.291], [2.344, 6.633, 24.067], [7.144, 9.559, 14.655], [0.154, 6.248, 15.877], [9.346, 1.382, 24.068], [6.546, 10.013, 21.116], [7.594, 8.04, 23.578], [2.892, 1.634, 15.75], [4.094, 4.049, 25.167], [4.086, 2.793, 23.584], [5.844, 8.006, 25.53], [2.344, 1.384, 24.068], [8.521, 3.973, 11.995], [5.846, 6.632, 24.062], [4.093, 9.298, 25.164], [2.347, 5.199, 25.596], [9.776, 9.553, 21.449], [1.154, 0.237, 18.892], [0.591, 8.04, 23.58], [6.134, 0.576, 19.565], [7.897, 8.771, 21.672], [3.866, 2.167, 21.213], [5.847, 5.198, 25.59], [0.592, 2.79, 23.585], [0.263, 6.46, 20.006], [0.366, 6.649, 17.895], [5.845, 1.382, 24.066], [9.345, 2.754, 25.538], [2.342, 8.006, 25.536], [5.844, 10.446, 25.593], [2.345, 10.448, 25.594], [4.094, 0.267, 23.774], [7.594, 2.79, 23.582], [4.397, 5.434, 20.282], [2.841, 9.54, 19.204], [0.41, 9.904, 17.142], [0.497, 0.652, 20.962], [0.602, 7.847, 21.521], [3.981, 8.081, 20.008], [3.816, 10.06, 17.346], [0.594, 9.295, 25.165], [7.595, 9.294, 25.163], [9.345, 10.445, 25.595], [8.847, 6.167, 18.248], [6.764, 9.827, 18.217], [1.729, 9.368, 20.904], [7.629, 8.041, 17.905], [7.747, 1.882, 19.608], [7.595, 0.265, 23.776], [2.378, 5.366, 20.19], [7.904, 2.806, 21.47], [9.344, 8.003, 25.533], [8.658, 5.95, 20.24], [2.196, 1.29, 21.92], [7.596, 4.048, 25.163], [5.874, 2.062, 21.711], [9.343, 5.197, 25.592], [2.63, 3.496, 20.528], [0.595, 4.046, 25.169], [5.107, 2.504, 19.089], [5.843, 2.757, 25.534], [2.147, 6.577, 21.862], [0.595, 0.263, 23.775], [0.596, 5.512, 23.776], [2.343, 2.757, 25.54], [9.346, 6.631, 24.063], [4.086, 8.042, 23.58], [9.735, 1.144, 17.171], [4.093, 5.516, 23.775], [9.321, 1.505, 21.964], [8.414, 7.327, 13.989], [6.121, 6.962, 18.865], [7.517, 3.075, 17.405], [6.916, 7.436, 16.134], [9.589, 5.977, 14.493], [6.261, 7.068, 21.652], [5.331, 0.807, 15.235], [1.804, 0.502, 13.35], [0.658, 9.557, 13.947], [8.212, 7.983, 19.912], [0.888, 7.868, 13.883], [6.905, 3.818, 9.865], [7.663, 1.971, 14.604], [3.946, 9.394, 14.15], [7.029, 4.602, 11.209], [1.557, 8.338, 18.03], [5.32, 4.802, 17.448], [3.626, 0.127, 15.661], [8.567, 4.773, 15.013], [6.736, 0.752, 13.957], [5.744, 7.53, 13.665], [5.208, 6.928, 20.258], [4.068, 0.482, 20.041], [9.57, 8.509, 17.423], [9.281, 2.475, 18.237], [9.24, 6.985, 21.997], [10.055, 3.888, 17.709], [9.903, 9.926, 15.101], [10.294, 2.161, 19.674], [1.959, 5.569, 18.306], [7.026, 4.549, 19.882], [6.207, 3.782, 18.429]]}, "structure_after_r2SCAN": {"cell_angstrom": [10.5, 10.5, 31.0], "elements": "O O O O Si O O Si Si Si O O Si O O O O Si Si O O O O O Si Si O Si O O O O O Si Si Si O Si Si Si Si O O O O O O Si O O O O O O O O O O Si Si Si O O Si O O Si O O O Si O O O Hf O O Hf O O O Hf O O Hf O Hf Hf O O O O Hf Hf Hf O O O Hf Hf O O O O O O O Hf Hf Hf Hf O O Hf Hf O O O O Hf O O Hf Hf O Hf O Hf O O O Hf O O O O O O Hf O O O O O O O O Mo O O O Mo O O O O O V O O Mo O Mo O V O O Mo O O O O O O Mo", "tags": "0100101111100111011011101001101010000000011100100110101000010000011011102121121212222122211211122112222222111111122211111211211212121212222212111111111111111111111111111111111", "positions_angstrom": [[6.782, 2.084, 7.643], [8.319, 8.769, 10.768], [2.41, 1.189, 8.441], [6.141, 0.869, 5.404], [3.16, 6.48, 11.213], [6.708, 7.78, 6.672], [7.288, 6.306, 10.657], [1.711, 1.783, 12.348], [0.419, 5.662, 9.843], [7.048, 7.85, 14.499], [3.09, 2.655, 12.45], [4.824, 8.987, 5.524], [7.979, 6.825, 7.09], [5.568, 4.162, 12.118], [4.396, 6.194, 10.121], [1.724, 6.483, 10.468], [10.348, 5.186, 8.325], [2.475, 0.43, 9.867], [8.423, 7.333, 10.041], [9.706, 1.882, 8.046], [1.475, 1.224, 10.846], [7.833, 0.289, 12.436], [9.802, 6.64, 10.464], [5.014, 4.557, 7.84], [5.298, 0.44, 11.322], [10.426, 5.354, 6.71], [1.465, 5.712, 6.258], [10.17, 3.932, 12.05], [2.115, 9.387, 9.489], [2.702, 5.34, 8.536], [0.374, 4.24, 10.64], [10.083, 3.88, 6.153], [0.356, 2.631, 12.692], [9.359, 0.531, 8.88], [7.016, 2.098, 6.03], [4.957, 0.007, 6.132], [5.346, 5.989, 5.582], [6.513, 0.741, 8.5], [1.21, 9.049, 8.164], [5.143, 7.518, 6.192], [9.977, 2.309, 6.499], [5.501, 9.456, 11.959], [10.193, 9.665, 12.409], [10.528, 5.176, 13.09], [9.336, 6.486, 6.214], [7.905, 10.429, 8.519], [3.834, 0.448, 10.691], [2.366, 6.455, 7.409], [0.948, 1.643, 6.164], [5.552, 1.404, 12.625], [6.195, 0.931, 10.073], [7.331, 5.355, 7.279], [1.847, 9.832, 15.661], [8.602, 1.874, 5.69], [3.945, 3.632, 10.152], [1.222, 7.476, 7.954], [6.362, 3.542, 5.63], [3.753, 7.246, 7.055], [2.174, 0.802, 6.844], [4.631, 8.515, 12.983], [5.979, 4.816, 6.56], [10.334, 9.829, 8.439], [5.356, 10.391, 7.729], [4.13, 4.898, 9.157], [1.809, 9.721, 6.816], [3.529, 7.791, 12.049], [3.974, 3.841, 11.793], [3.577, 0.885, 6.024], [9.383, 0.73, 10.466], [3.184, 5.193, 12.203], [8.914, 10.082, 11.515], [8.545, 7.534, 8.41], [7.378, 4.887, 23.79], [8.663, 3.747, 21.174], [2.126, 6.006, 24.086], [7.255, 9.454, 14.534], [0.11, 6.394, 15.714], [9.128, 0.754, 24.088], [6.555, 9.554, 21.029], [7.376, 7.413, 23.598], [3.119, 1.576, 15.963], [3.876, 3.422, 25.186], [3.868, 2.166, 23.603], [5.626, 7.379, 25.549], [2.126, 0.757, 24.088], [8.542, 3.986, 11.98], [5.628, 6.005, 24.081], [3.875, 8.671, 25.184], [2.129, 4.572, 25.616], [9.546, 8.91, 21.4], [1.124, -0.15, 18.999], [0.373, 7.412, 23.6], [5.969, 0.162, 19.535], [7.651, 8.079, 21.628], [3.644, 1.718, 21.264], [5.629, 4.57, 25.61], [0.374, 2.163, 23.605], [0.232, 6.143, 19.874], [0.392, 6.49, 17.788], [5.627, 0.755, 24.086], [9.127, 2.127, 25.558], [2.124, 7.379, 25.556], [5.626, 9.819, 25.613], [2.127, 9.821, 25.614], [3.876, -0.36, 23.794], [7.376, 2.163, 23.602], [4.406, 4.868, 19.928], [2.721, 9.082, 19.272], [0.381, 9.758, 17.164], [0.308, 0.042, 21.047], [0.426, 7.281, 21.559], [3.465, 7.283, 19.983], [3.853, 9.83, 17.441], [0.376, 8.668, 25.185], [7.377, 8.667, 25.183], [9.127, 9.818, 25.614], [8.898, 6.005, 17.952], [6.741, 9.539, 18.178], [1.554, 8.819, 20.924], [7.594, 7.729, 17.87], [7.573, 1.488, 19.6], [7.377, -0.362, 23.796], [2.371, 5.028, 20.069], [7.705, 2.161, 21.553], [9.126, 7.376, 25.552], [8.756, 5.346, 19.956], [2.007, 0.776, 21.932], [7.378, 3.421, 25.183], [5.668, 1.552, 21.675], [9.125, 4.57, 25.612], [2.539, 3.149, 20.56], [0.377, 3.419, 25.189], [5.024, 2.096, 18.984], [5.625, 2.13, 25.554], [1.945, 5.958, 21.884], [0.377, -0.364, 23.795], [0.378, 4.885, 23.796], [2.125, 2.13, 25.56], [9.128, 6.004, 24.083], [3.868, 7.415, 23.6], [9.902, 1.125, 17.108], [3.875, 4.889, 23.795], [9.116, 0.872, 22.014], [8.377, 7.157, 13.735], [5.72, 6.926, 18.576], [7.455, 2.556, 17.337], [7.092, 7.28, 15.978], [9.509, 5.868, 14.433], [5.905, 6.662, 21.522], [5.426, 0.646, 15.293], [1.799, 0.553, 13.384], [0.765, 9.509, 13.933], [7.907, 7.229, 19.878], [1.352, 7.948, 13.668], [6.925, 3.814, 9.849], [7.752, 1.826, 14.619], [3.95, 9.357, 14.176], [7.048, 4.6, 11.194], [1.613, 8.126, 17.793], [5.186, 4.205, 17.034], [3.693, 0.01, 15.798], [8.573, 4.642, 15.053], [6.744, 0.68, 13.957], [5.731, 7.481, 13.619], [5.018, 6.466, 20.027], [3.949, -0.005, 20.105], [9.518, 8.494, 17.74], [9.098, 2.08, 18.424], [9.085, 6.319, 21.93], [9.678, 3.735, 18.533], [9.983, 9.432, 15.169], [10.076, 1.486, 19.793], [1.83, 5.216, 18.181], [6.929, 4.486, 19.32], [6.064, 3.363, 18.186]]}, "run_times": ["melt and quench of 2 cells with the learned potential PET-MAD, 64 runs (175 atoms): 3,344 to 6,126 s each on 4 vCPUs (AMD EPYC, Intel Xeon).", "r²SCAN relaxation, 128 runs (175 atoms): 108 to 1,922 s each on 16 vCPUs (AMD EPYC, Intel Xeon).", "HSE06 single point, 3 runs (175 atoms): 608 to 1,364 s each on 16 vCPUs (AMD EPYC, Intel Xeon)."]}